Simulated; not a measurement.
{"formula": "MnInO3", "space_group": "P6_3/mmc", "property": "surface energy and band edges", "of": {"face": "(0 0 0 1)", "terminations": ["MnO, with O at 1.91 Å beneath it as cut", "O, with In at 0.99 Å beneath it as cut"]}, "method": {"name": "r²SCAN+U (U = 1.7 eV on Mn) on a slab, with HSE06 for the band edges that are marked so", "program": "dft"}, "notes": ["The cut breaks 10.0 Mn–O (1.91 Å) bonds per nm², for the two new faces together.", "The slab's two sides differ, so its energy and stress are their means, and any pair of numbers is in the order of the terminations.", "The slab is bare and stoichiometric. A learned potential (PET-OMat) chose its cut and starting positions, from which r²SCAN+U relaxed it, with its middle held.", "The remaining notes are on the crystal's structure and ground state.", "Another structure of this formula, one from the Materials Project in space group P6_3cm, lies 6 meV per atom below the crystal.", "A real form can lie above another if it is made at high pressure or temperature. DFT can also misrank two forms, as r²SCAN puts rutile above anatase, and hcp Co above bcc.", "In our tests on oxides, the gap in r²SCAN with a U missed measured ones by 0.5 eV on average, and was about as often too wide as too narrow.", "r²SCAN+U can choose the wrong magnetic order, or give one to a crystal that really has none."], "caution": "Some of these results are doubtful; see the notes after them.", "structure": {"cell": {"a": 3.403, "c": 11.599}, "sites": [["Mn", "2c", "1/3", "2/3", 0.25], ["In", "2a", 0, 0, 0], ["O", "2b", 0, 0, 0.25], ["O", "4f", "1/3", "2/3", 0.0852]], "relaxed_in": "r²SCAN+U (U = 1.7 eV on Mn)", "starting_structure": "a calculated one from the Materials Project", "slab": {"atoms": 40, "thickness_A": 23.2, "surface_cell": {"a": 3.42, "b": 5.86, "gamma": 90.0}}}, "values": {"mean_surface_energy_J_per_m2": null, "ionisation_energy_eV": null, "electron_affinity_eV": null}, "ground_state": {"method": "r²SCAN+U", "program": "dft", "energy_above_hull_meV_per_atom": 7, "magnetic_order": "antiferromagnetic", "kind_of_order_is_decided_in_this_method": false}, "notes_on_the_results": {"notes": ["The slab, or the cell that it's set against, may not have kept the crystal's state of spins and orbitals, since the slab has under a quarter of that cell's gap. So its figures are unreliable, and none is given as a value.", "In the slab's middle, the orbitals that have a U started from the crystal's own filling. Near its faces they went on from a thinner slab's, which had started from that too. The free atoms were slightly shaken. Some or all of the outer Mn ions ended in another filling than the crystal's. The outer ions' other fillings weren't searched, and one may lie lower.", "The remaining notes are on the crystal's structure and ground state.", "The magnetic order is undecided, since the states that were compared may fill their orbitals differently.", "In rougher runs, whose k-points may differ, another magnetic order lies only 1.0 meV per Mn below the one that is given, and has a gap in r²SCAN+U that is about 0.4 eV wider.", "In its magnetic order, a distortion strains the crystal by up to 0.6%, which is averaged out in the structure that is given."], "on_the_method": {"known_error": "None applies, since it gives no value."}}, "run_times": {"this_property": ["The learned potential PET-OMat, first guess at the structure, which DFT may not use (20 atoms): 10 s on 4 vCPUs (AMD EPYC).", "The learned potential PET-OMat, screening and relaxations of candidate slabs, 4 runs: from 61 s (at most 96 atoms, 1 face) to 10 min (at most 200 atoms, 6 faces) on 16 vCPUs (AMD EPYC), summing to 19 min.", "r²SCAN+U relaxation in a fixed cell, 11 runs (spin-polarised): from 69 s (20 atoms, 135 k-points, 5 steps) to 8.1 min (20 atoms, 960 k-points, 5 steps) on 16 vCPUs (AMD EPYC), summing to 46 min.", "r²SCAN+U single point, 15 runs (spin-polarised): from 9 s (20 atoms, 135 k-points) to 8.2 min (40 atoms, 160 k-points, cell with vacuum) on 16 vCPUs (AMD EPYC), summing to 41 min.", "r²SCAN+U single point with band energies, 3 runs (spin-polarised): from 11 s (20 atoms, 135 k-points, bands at 1 k-point) to 10 min (120 atoms, 15 k-points, bands at 17 k-points, cell with vacuum) on 16 vCPUs (AMD EPYC), summing to 20 min.", "r²SCAN+U single point with band energies (20 atoms, 30 k-points, bands at 1 k-point, spin-polarised): 19 s on 4 vCPUs (AMD EPYC).", "HSE06 single point with band energies (20 atoms, 30 k-points, bands at 1 k-point, spin-polarised): 34 s on 16 vCPUs (AMD EPYC).", "HSE06 single point, unfinished (80 atoms, 6 k-points, spin-polarised, cell with vacuum): 10 h on 32 vCPUs (AMD EPYC).", "HSE06 single point (20 atoms, 24 k-points, spin-polarised, cell with vacuum): 26 min on 16 vCPUs (AMD EPYC).", "HSE06 single point (80 atoms, 6 k-points, spin-polarised, cell with vacuum): 1.7 h on 32 vCPUs (AMD EPYC).", "Together these used 416 vCPU-hours.", "These runs were for 3 cuts of its faces together."]}}